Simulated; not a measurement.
{"subject": "Diffusion of one Pt adatom on Al(100)", "series": ["Adatoms on Al(100), in which the adatom changes", "Pt adatoms on metals' fcc (100) faces, in which the substrate's metal changes"], "substrate": "The cell has Al₈₀ and one adatom, in 11.28 × 11.28 Å at 90°, and is 23.5 Å high. It was cut from the fcc crystal (a = 3.990 Å in r²SCAN+rVV10), with close-packed rows along x, and its lowest 32 atoms are held. The clean slab was relaxed in each semilocal method, also from one random shake, which found nothing lower by over 0.02 eV. No other reconstruction was tried, whatever the real face does.", "method": {"r²SCAN+rVV10": "Plane-wave PAW in the DFT code, with a cutoff of 570 eV (the middle of a smooth one), 3 × 3 k-points centred on Γ, Gaussian smearing of 0.15 eV extrapolated to zero, and a dipole correction. Sites and saddles were run without spin, unless a test of each found a lower magnetic state. Each site and saddle is converged to 0.03 eV/Å on DFT's own forces, and each saddle's DFT curvature along its path is negative or nearly zero, unless a doubt says otherwise. Forces had an SCF tolerance of 1e-6 eV an atom, which is looser than the default. Each energy had the default, and the program's search for lower electronic states.", "PBEsol": "Converged in the same way at its own lattice constant (+0.6%), with a cutoff of 420 eV. Its points began at r²SCAN+rVV10's, and it had no search of its own for other sites or paths.", "RPBE": "Converged in the same way at its own lattice constant (+1.9%), with a cutoff of 420 eV. Its points began at r²SCAN+rVV10's, and it had no search of its own for other sites or paths.", "search": "The learned potential PET-MAD-S v1.6.0, corrected to this case's 10 r²SCAN+rVV10 points, proposed the structures. From 4 unlike places it found 2 sites and traced 2 paths between sites. Exchange with the surface's atoms isn't covered. Every energy here is DFT's, but which sites a saddle joins, and the stability of each point in other directions, rest on that corrected potential.", "left_out": "The energies have no zero-point or thermal part, and no spin–orbit coupling. The cell is neutral, and the surface has no defects but those named."}, "known_errors": ["Against 87 measured barriers on flat faces, mostly of metals, r²SCAN+rVV10's median error is 26% (0.08 eV), more often too high than too low, which misses our mark of 20%. Between cases that share an adatom or a substrate and differ by over 0.1 eV, it has the right order in 169 of 186 pairs, with a mean error of 47% of the mean difference. The measurements have errors too, and those of different laboratories sometimes differ severalfold. On the 67 that all three have, the median errors are 25% in r²SCAN+rVV10, 26% in PBEsol and 19% in RPBE.", "Against 26 measured adsorption energies of metal atoms, nearly all on metals, r²SCAN+rVV10's median error is 26% (0.53 eV; always guessing the measured median gives 15%), and it binds too strongly in 21. That misses our mark of 10%.", "A harder search from other starts, begun on another potential, was made for 24 random cases of this sort. It changed none of 31 barriers by over 0.03 eV, and 2 more had a value in only one of the searches. Rearranged structures are only met by chance, and it met one over 0.1 eV below the usual search's lowest in 1 of those cases. In one its lowest site was 1.6 eV (20%) higher.", "In 15 random cases on flat metals, two more layers with a finer k-mesh and more vacuum changed barriers by a mean of 0.01 eV (2% of their mean size) and at most 0.03 eV, and adsorption energies by a mean of 0.04 eV (1% or less of their mean size) and at most 0.14 eV. In 1 case the larger cell gave no barrier. In one more the two cells' lowest sites were unlike structures, 2.8 eV apart.", "In 11 random cases on flat metals, a wider cell changed barriers by a mean of 0.01 eV (3% of their mean size) and at most 0.07 eV, and adsorption energies by a mean of 0.04 eV (1% of their mean size) and at most 0.11 eV. In one more the two cells' lowest sites were unlike structures, 1.1 eV apart."], "meanings": "An adsorption energy is from the clean slab and the free atom, and is negative where the atom binds. A barrier for hopping is the highest saddle on the lowest route that was found from the adatom's lowest site to a copy of it, less that site's energy. A structure counts as rearranged, and not as a site, if an atom of the slab has left its place, or if the adatom lies over 2 Å below where it would touch the slab from above (by covalent radii).", "doubts": ["Some of these results are doubtful; see the notes after them."], "energies_eV": {"adsorption energy": {"r²SCAN+rVV10": -7.855, "PBEsol": -8.254, "RPBE": -6.836}}, "not_found": ["The barrier for hopping in the easiest direction isn't given in r²SCAN+rVV10, as the search missed a far lower route, beneath a lifted Al atom.", "The barrier for hopping in the easiest direction isn't given in PBEsol, as the search missed a far lower route, beneath a lifted Al atom.", "The barrier for hopping in the easiest direction isn't given in RPBE, as the search missed a far lower route, beneath a lifted Al atom."], "agreement_between_methods": ["The adsorption energy spans 1.418 eV among these 3 methods, or 19% of their mean size.", "They agree on the sign of each energy that more than one of them gives."], "sites_and_saddles_in_r²SCAN+rVV10": {"lowest site": {"nearest_neighbours_A": "1 Al at 2.37, 1 Al at 2.43, 2 Al at 2.45, 1 Al at 2.49, 2 Al at 2.84", "height_over_the_clean_slab's_outermost_atom_A": -0.1, "most_displaced_atom_of_the_slab": "Al, by 1.03 Å, with its neighbours 1 Pt at 2.43, 2 Al at 2.59 Å", "adatom's_Hirshfeld_moment_muB": 0.0, "change_in_the_work_function_eV": -0.07, "atoms_around_the_adatom_A": "Pt 0.00 0.00 0.00; Al 0.48 -0.48 -2.27; Al -1.67 1.66 0.61; Al 1.97 1.38 0.44; Al -1.38 -1.97 0.44; Al 1.76 -1.76 0.10; Al 0.28 2.29 -1.66; Al -2.29 -0.28 -1.66; Al 0.36 -3.27 -2.00; Al 3.27 -0.36 -2.00; Al -2.51 2.51 -1.96"}, "saddle of the hop, whose barrier isn't given": {"place": "a bridge", "nearest_neighbours_A": "2 Al at 2.29", "height_over_the_clean_slab's_outermost_atom_A": 1.53, "most_displaced_atom_of_the_slab": "Al, by 0.22 Å", "adatom's_Bader_charge_e": -1.58, "adatom's_Hirshfeld_moment_muB": 0.0, "change_in_the_work_function_eV": -0.03, "adatom's_rough_share_of_the_motion_along_the_path": 0.9, "atoms_around_the_adatom_A": "Pt 0.00 0.00 0.00; Al 0.00 1.60 -1.65; Al 0.00 -1.60 -1.65; Al 2.81 1.39 -1.48; Al -2.81 1.39 -1.48; Al -2.81 -1.40 -1.48; Al 2.81 -1.40 -1.48; Al 1.42 0.00 -3.60; Al -1.42 0.00 -3.60"}}, "clean_surface": {"work_function_eV": {"r²SCAN+rVV10": 4.42, "PBEsol": 4.35, "RPBE": 4.24}}, "free_atom": {"moment_muB": {"r²SCAN+rVV10": 2.0, "PBEsol": 2.0, "RPBE": 2.0}, "has_fractional_occupations_in": ["PBEsol"]}, "notes_on_the_results": {"doubts": ["At the lowest site one of the slab's atoms has moved by 1.0 Å, so the adatom is partly embedded or the surface has buckled under it."]}, "run_times": ["r²SCAN+rVV10 relaxation of a bulk metal in the DFT code (1 atoms): 7 s on 8 vCPUs (AMD EPYC).", "r²SCAN+rVV10 relaxation of a clean slab (80 atoms): 103 s on 16 vCPUs (AMD EPYC).", "search for sites and paths on the learned potential PET-MAD-S v1.6.0 (81 atoms): 337 s on 8 vCPUs (AMD EPYC).", "r²SCAN+rVV10 single points that steer the search in the DFT code, 4 runs (81 atoms): 47 to 257 s each on 16 vCPUs (AMD EPYC, AMD EPYC 9755, Intel Xeon).", "search for sites and paths on the learned potential PET-MAD-S v1.6.0, corrected to the DFT points so far, 3 runs (81 atoms): 183 to 408 s each on 8 vCPUs (AMD EPYC, Intel Xeon).", "r²SCAN+rVV10 points that settle a minimum, and its search for lower states, in the DFT code (81 atoms): 754 s on 16 vCPUs (Intel Xeon).", "r²SCAN+rVV10 points that settle a saddle, and its search for lower states, in the DFT code (81 atoms): 621 s on 16 vCPUs (Intel Xeon).", "r²SCAN+rVV10 single point of a clean slab, with the search for lower states, in the DFT code (80 atoms): 445 s on 16 vCPUs (Intel Xeon).", "r²SCAN+rVV10 states of a free atom in the DFT code (1 atoms): 323 s on 8 vCPUs (AMD EPYC).", "r²SCAN+rVV10 single points for the adatom's vibrations in the DFT code, 2 runs (81 atoms): 308 to 311 s each on 16 vCPUs (Intel Xeon).", "PBEsol relaxation of a bulk metal in the DFT code (1 atoms): 5 s on 8 vCPUs (AMD EPYC).", "PBEsol relaxation of a clean slab, 2 runs (80 atoms): 9 to 56 s each on 16 vCPUs (AMD EPYC).", "PBEsol single point of a clean slab, with the search for lower states, in the DFT code (80 atoms): 77 s on 16 vCPUs (AMD EPYC).", "PBEsol states of a free atom in the DFT code (1 atoms): 16 s on 8 vCPUs (AMD EPYC).", "PBEsol points that settle a minimum, and its search for lower states, in the DFT code (81 atoms): 115 s on 16 vCPUs (AMD EPYC).", "PBEsol points that settle a saddle, and its search for lower states, in the DFT code (81 atoms): 235 s on 16 vCPUs (Intel Xeon).", "RPBE relaxation of a bulk metal in the DFT code (1 atoms): 6 s on 8 vCPUs (AMD EPYC).", "RPBE relaxation of a clean slab, 2 runs (80 atoms): 12 to 65 s each on 16 vCPUs (AMD EPYC).", "RPBE single point of a clean slab, with the search for lower states, in the DFT code (80 atoms): 87 s on 16 vCPUs (AMD EPYC).", "RPBE states of a free atom in the DFT code (1 atoms): 24 s on 8 vCPUs (AMD EPYC).", "RPBE points that settle a minimum, and its search for lower states, in the DFT code (81 atoms): 93 s on 16 vCPUs (AMD EPYC).", "RPBE points that settle a saddle, and its search for lower states, in the DFT code (81 atoms): 121 s on 16 vCPUs (Intel Xeon)."]}